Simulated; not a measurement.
{"formula": "GeS2", "space_group": "P2_1/c", "property": "dielectric response", "method": {"name": "r²SCAN perturbation theory for the field, and r²SCAN+rVV10 finite displacements for the vibrations, at 0 K", "program": "dft", "known_error": "In our tests against measurements, in r²SCAN, electronic permittivities of main-group and closed-shell compounds were typically 4% too high (65 crystals), and static ones under 20 were 4% off (85, mostly measured at room temperature)."}, "notes": ["The indices and the reflectance, at normal incidence, hold well below the gap and above the vibrations, and the polarisability is by Clausius and Mossotti's relation. A single permittivity is a mean over directions, and the single index and the reflectance follow from the mean electronic permittivity. The principal indices are listed lowest first, and the birefringence is their spread.", "Tensors have x along a and y in the plane of a and b, and a Born tensor is that of the atom at its site's listed position, with a row for each direction of the field. An element's sites are numbered in the structure's order.", "The listed frequencies are harmonic, at Γ and transverse, with each degenerate set given once. Stability away from Γ wasn't calculated.", "The remaining notes are on the crystal's structure and ground state.", "A real form can lie above another if it is made at high pressure or temperature. DFT can also misrank two forms, as r²SCAN puts rutile above anatase, and hcp Co above bcc.", "The gap in r²SCAN+rVV10 is typically 20 to 30% too narrow, by our tests."], "caution": "The crystal's structure or ground state is in some doubt; see the notes after the results.", "values": {"static_permittivity": 6.46, "electronic_permittivity": 4.61, "ionic_permittivity": 1.85, "refractive_index": 2.15, "principal_refractive_indices": [1.958, 2.195, 2.277], "birefringence": 0.319, "reflectance_below_the_gap": 0.133, "electronic_polarisability_Å3_per_formula_unit": 10.1, "static_permittivity_tensor": [[7.1, 0, -0.05], [0, 8.05, 0], [-0.05, 0, 4.23]], "electronic_permittivity_tensor": [[4.81, 0, -0.06], [0, 5.19, 0], [-0.06, 0, 3.84]], "born_charges_e": [{"site": "Ge1", "mean": 2.55, "tensor": [[2.7, 0.03, 0.03], [-0.86, 3.46, 0.86], [-0.07, 0.26, 1.49]]}, {"site": "Ge2", "mean": 2.6, "tensor": [[3.31, -1.04, -0.31], [-0.21, 3.04, 0.3], [-0.17, -0.19, 1.44]]}, {"site": "Ge3", "mean": 2.62, "tensor": [[3.18, -0.9, -0.19], [-0.23, 3.09, 0.16], [0.07, 0.07, 1.59]]}, {"site": "Ge4", "mean": 2.53, "tensor": [[2.72, -0.07, 0.03], [1.0, 3.61, -0.82], [-0.23, -0.02, 1.26]]}, {"site": "S1", "mean": -1.4, "tensor": [[-2.36, 0.33, 0.12], [0.17, -0.96, -0.08], [0.07, -0.15, -0.88]]}, {"site": "S2", "mean": -1.32, "tensor": [[-1.57, -0.61, -0.05], [-0.66, -1.8, -0.2], [0.02, -0.26, -0.58]]}, {"site": "S3", "mean": -1.36, "tensor": [[-1.25, 0.69, 0.07], [0.4, -2.07, -0.23], [0.03, -0.17, -0.77]]}, {"site": "S4", "mean": -1.12, "tensor": [[-0.77, 0.18, 0.14], [0.55, -1.69, -0.32], [0.14, -0.02, -0.89]]}, {"site": "S5", "mean": -1.1, "tensor": [[-0.8, 0.25, 0.15], [0.63, -1.78, -0.37], [0.14, -0.06, -0.72]]}, {"site": "S6", "mean": -1.31, "tensor": [[-1.22, 0.65, 0.02], [0.43, -2.07, -0.19], [-0.09, -0.26, -0.64]]}, {"site": "S7", "mean": -1.34, "tensor": [[-1.57, 0.51, -0.06], [0.68, -1.81, 0.3], [0.07, 0.21, -0.62]]}, {"site": "S8", "mean": -1.35, "tensor": [[-2.37, 0.32, 0.04], [0.09, -1.02, 0.01], [0.01, 0.03, -0.67]]}], "infrared_active_frequencies_cm-1": [39, 48, 50, 52, 54, 62, 72, 83, 84, 90, 94, 95, 100, 103, 104, 106, 113, 115, 117, 121, 123, 126, 127, 139, 143, 149, 151, 157, 166, 171, 178, 179, 184, 184, 212, 221, 241, 331, 335, 340, 341, 355, 356, 356, 358, 363, 363, 365, 367, 371, 371, 374, 378, 379, 387, 388, 391, 404, 404, 406, 408, 423, 426, 428, 431, 432, 435, 444, 445], "permittivity_that_each_adds": [0.0, 0.0, 0.02, 0.0, 0.01, 0.0, 0.0, 0.02, 0.01, 0.0, 0.0, 0.03, 0.06, 0.02, 0.02, 0.01, 0.01, 0.05, 0.01, 0.0, 0.01, 0.01, 0.0, 0.0, 0.09, 0.12, 0.0, 0.02, 0.09, 0.02, 0.0, 0.05, 0.0, 0.11, 0.0, 0.0, 0.0, 0.18, 0.01, 0.0, 0.0, 0.19, 0.11, 0.27, 0.01, 0.0, 0.01, 0.0, 0.13, 0.01, 0.0, 0.01, 0.0, 0.01, 0.0, 0.0, 0.01, 0.0, 0.01, 0.01, 0.0, 0.0, 0.0, 0.0, 0.0, 0.0, 0.0, 0.06, 0.0], "other_optical_frequencies_cm-1": [23, 26, 27, 39, 41, 44, 48, 52, 63, 68, 84, 86, 90, 92, 95, 102, 103, 105, 108, 108, 118, 121, 122, 124, 125, 129, 138, 141, 149, 151, 156, 165, 170, 178, 179, 181, 188, 210, 220, 243, 330, 332, 339, 341, 355, 356, 356, 358, 361, 363, 365, 367, 371, 372, 375, 377, 379, 382, 387, 388, 404, 404, 406, 414, 424, 425, 427, 428, 432, 435, 441, 455], "highest_polar_longitudinal_frequency_cm-1": 455}, "measured": ["Measured on GeS2 (amorphous): refractive index 2.1635 (at 532 nm).", "Measured on GeS2 (amorphous): refractive index 2.2 (at 589 nm)."], "structure": {"cell": {"a": 6.719, "b": 16.122, "c": 11.445, "beta": 90.79}, "sites": [["Ge", "4e", 0.1576, 0.1527, 0.279], ["Ge", "4e", 0.1734, 0.6925, 0.7761], ["Ge", "4e", 0.329, 0.1516, 0.7208], ["Ge", "4e", 0.3399, 0.5026, 0.7045], ["S", "4e", 0.0731, 0.1691, 0.5998], ["S", "4e", 0.1686, 0.6772, 0.2133], ["S", "4e", 0.1763, 0.6091, 0.622], ["S", "4e", 0.2213, 0.0364, 0.3779], ["S", "4e", 0.2727, 0.1129, 0.1053], ["S", "4e", 0.3293, 0.2442, 0.8633], ["S", "4e", 0.3332, 0.0257, 0.8006], ["S", "4e", 0.4202, 0.6677, 0.9019]], "relaxed_in": "r²SCAN+rVV10", "starting_structure": "a measured one from the Crystallography Open Database"}, "ground_state": {"method": "r²SCAN+rVV10", "program": "dft", "energy_above_hull_meV_per_atom": 8, "magnetic_order": "none"}, "notes_on_the_results": {"notes": ["Light that passes straight through the layers has indices of 2.193 and 2.277, which differ by 0.084.", "For a field straight across the layers the static permittivity is 4.23. Of the 1.85 that the ions add to the mean permittivity, 0.27 comes from the vibration at 356 cm⁻¹ (kinetic energy 74% S and 26% Ge), 0.19 from that at 355 cm⁻¹ (85% S and 15% Ge) and 0.18 from that at 331 cm⁻¹ (84% S and 16% Ge). The lowest vibration that adds 0.1 or more is at 149 cm⁻¹ (59% S and 41% Ge), and adds 0.12. The polar vibrations' mean frequency, weighted by what each adds and taken over inverse squares, is 194 cm⁻¹. That leaves out those under 95 cm⁻¹, which together add only 0.08.", "The lowest optical vibration's kinetic energy is 52% S and 48% Ge, and the highest one's 59% S and 41% Ge.", "The structure's symmetry forbids piezoelectricity.", "The remaining notes are on the crystal's structure and ground state.", "The crystal lies 8 meV per atom above another structure of this formula, a measured one (COD 1528803) in space group I-42d, whose strongest bonds, judged by their lengths, form a three-dimensional network."]}, "run_times": {"this_property": ["r²SCAN+rVV10 finite-difference Γ-point phonons with their ground state (48 atoms, 16 k-points): 22 min on 16 vCPUs (AMD EPYC).", "r²SCAN DFPT permittivity and Born charges with their ground state (48 atoms, 16 k-points, further k-points of its own for the field's response): 3.8 min on 16 vCPUs (AMD EPYC).", "Together these used 7.0 vCPU-hours."]}}